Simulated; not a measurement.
{"formula": "Ag4InSb", "space_group": "F-43m", "property": "relaxed structure and formation energy", "method": {"name": "r²SCAN", "program": "dft", "known_error": "On alloys and other crystals with few anions or none in our tests, it missed measured formation enthalpies by 0.05 eV per atom and volumes by 1.5% on average. Its competing phases and elements may have used any of our builds. Put on one zero, their energies agreed within 0.13 meV per atom in nine of ten, but about one magnetic run in fifty ended in another state."}, "notes": ["A learned potential took the relaxation's first steps, and DFT finished it. No distortion of lower symmetry was looked for, except any that an order of spins or orbitals brings, so the crystal may be unstable against one.", "The values with spin–orbit coupling rest on a further run, with no atom moved. All the others leave it out.", "The hull is built from a list of measured and predicted phases of these elements, in the same method. Most of those were relaxed by a learned potential and then loosely by DFT, which in a few left the potential's cell as it was.", "In our tests the cohesive energies of 22 transition metals missed by 0.4 eV per atom on average, and a compound carries its elements' errors in proportion.", "The states at the Fermi level are averaged over about 0.1 eV.", "The formation energy is relative to fcc Ag, tetragonal In and rhombohedral Sb.", "Our list of phases has no other structure of this formula, so none was compared."], "structure": {"cell": {"a": 7.891}, "sites": [["Ag", "16e", 0.6251, 0.6251, 0.6251], ["In", "4a", 0, 0, 0], ["Sb", "4c", 0.25, 0.25, 0.25]], "relaxed_in": "r²SCAN", "before_relaxation": {"source": "a calculated one from the Alexandria database", "space_group": "F-43m", "cell": {"a": 7.97}, "sites": [["Ag", "16e", 0.6251, 0.6251, 0.6251], ["In", "4a", 0, 0, 0], ["Sb", "4c", 0.25, 0.25, 0.25]]}}, "values": {"formation_energy_eV_per_atom": 0.087, "energy_above_hull_meV_per_atom": 171, "cohesive_energy_eV_per_atom": 2.65, "band_gap_eV": 0.0, "states_at_fermi_level_per_eV_per_atom": 0.32, "unenhanced_sommerfeld_coefficient_mJ_per_K2_per_mol_of_atoms": 0.75, "density_g_per_cm3": 9.03, "volume_Å3_per_atom": 20.47, "magnetic_order": "none", "formation_energy_with_spin_orbit_eV_per_atom": 0.089, "band_gap_with_spin_orbit_eV": 0.0, "states_at_fermi_level_with_spin_orbit_per_eV_per_atom": 0.31, "dimensions_of_bonding": 3, "is_polar": false, "nearest_neighbours_Å": {"Ag–Ag": 2.79, "Ag–In": 3.27, "Ag–Sb": 3.27}, "neighbours": {"Ag": "6 Ag at 2.79 Å, 3 In at 3.27 Å and 3 Sb at 3.27 Å [icosahedron]", "In": "12 Ag at 3.27 Å and 4 Sb at 3.42 Å", "Sb": "12 Ag at 3.27 Å and 4 In at 3.42 Å"}, "lowest_mixture_of_other_formulas": [{"formula": "Ag", "share_of_atoms": 0.667}, {"formula": "InSb", "space_group": "F-43m", "share_of_atoms": 0.333, "formation_energy_eV_per_atom": -0.249, "structure_is_from": "the Materials Project"}], "energy_above_that_mixture_meV_per_atom": 171}, "notes_on_the_results": {"notes": ["No lower state came from starting with parallel spins."]}, "run_times": {"relaxation_and_ground_state": ["The learned potential PET-MAD, first guess at the structure, which DFT may not use (6 atoms): 11 s on 4 vCPUs (Intel Xeon).", "r²SCAN single point, 5 runs (6 atoms): from 10 s (7×7×7 k-mesh, light settings) to 16 s (7×7×7 k-mesh, spin-polarised, light settings) on 4 vCPUs (Intel Xeon), summing to 65 s.", "r²SCAN relaxation, 2 runs (6 atoms): 17 s (6×6×6 k-mesh, 4 steps) and 19 s (7×7×7 k-mesh, 5 steps) on 4 vCPUs (Intel Xeon).", "r²SCAN single point with band energies (6 atoms, 7×7×7 k-mesh, bands at 72 k-points): 26 s on 4 vCPUs (Intel Xeon).", "r²SCAN single point with density of states (6 atoms, 6×6×6 k-mesh, 12×12×12 k-mesh for the density of states): 14 s on 4 vCPUs (AMD EPYC).", "r²SCAN+SOC single point with density of states (6 atoms, 6×6×6 k-mesh, 12×12×12 k-mesh for the density of states): 15 s on 16 vCPUs (Intel Xeon).", "Together these used 14 vCPU-minutes."]}}